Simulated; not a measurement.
{"formula": "MgHg3S4", "space_group": "P-43m", "property": "relaxed structure and formation energy", "method": {"name": "r²SCAN+rVV10", "program": "dft", "known_error": "On compounds with a large volume per atom in our tests, it missed measured formation enthalpies by 0.06 eV per atom and volumes by 1.7% on average. Its competing phases and elements may have used any of our builds. Put on one zero, their energies agreed within 0.13 meV per atom in nine of ten, but about one magnetic run in fifty ended in another state."}, "notes": ["A learned potential took the relaxation's first steps, and DFT finished it. No distortion of lower symmetry was looked for, except any that an order of spins or orbitals brings, so the crystal may be unstable against one.", "The values with spin–orbit coupling rest on a further run, with no atom moved. All the others leave it out.", "The hull is built from a list of measured and predicted phases of these elements, in the same method. Most of those were relaxed by a learned potential and then loosely by DFT, which in a few left the potential's cell as it was.", "The formation energy is relative to hcp Mg, solid Hg and orthorhombic S₈.", "Our list of phases has no other structure of this formula, so none was compared.", "Without spin–orbit coupling, a narrow gap in r²SCAN+rVV10 of a compound of Sb, Te, Hg or Tl can be too wide as well as too narrow."], "values": {"formation_energy_eV_per_atom": -0.552, "energy_above_hull_meV_per_atom": 54, "cohesive_energy_eV_per_atom": 2.6, "band_gap_eV": 0.76, "gap_is_direct": true, "least_direct_gap_eV": 0.76, "density_g_per_cm3": 6.32, "volume_Å3_per_atom": 24.77, "magnetic_order": "none", "formation_energy_with_spin_orbit_eV_per_atom": -0.561, "band_gap_with_spin_orbit_eV": 0.73, "least_direct_gap_with_spin_orbit_eV": 0.73, "dimensions_of_bonding": 3, "is_polar": false, "nearest_neighbours_Å": {"Mg–S": 2.45, "Hg–S": 2.55}, "neighbours": {"Mg": "4 S at 2.45 Å [MgS₄ tetrahedron]", "Hg": "4 S at 2.55 Å [HgS₄ tetrahedron]", "S": "1 Mg at 2.45 Å and 3 Hg at 2.55 Å"}, "lowest_mixture_of_other_formulas": [{"formula": "HgS", "space_group": "P3_221", "share_of_atoms": 0.75, "formation_energy_eV_per_atom": -0.242, "structure_is_from": "the Materials Project"}, {"formula": "MgS", "space_group": "Fm-3m", "share_of_atoms": 0.25, "formation_energy_eV_per_atom": -1.699, "structure_is_from": "the Materials Project"}], "energy_above_that_mixture_meV_per_atom": 54}, "structure": {"cell": {"a": 5.83}, "sites": [["Mg", "1a", 0, 0, 0], ["Hg", "3c", 0, 0.5, 0.5], ["S", "4e", 0.2422, 0.2422, 0.2422]], "relaxed_in": "r²SCAN+rVV10", "before_relaxation": {"source": "a calculated one from the Alexandria database", "space_group": "P-43m", "cell": {"a": 5.917}, "sites": [["Mg", "1a", 0, 0, 0], ["Hg", "3c", 0, 0.5, 0.5], ["S", "4e", 0.2416, 0.2416, 0.2416]]}}, "notes_on_the_results": {"notes": ["Through its 4 S, Mg shares corners with 12 Hg. Through its 4 S, Hg shares corners with 4 Mg and 8 Hg (Hg–S–Hg 108°).", "The relaxed crystal is itself among the listed phases, one from Alexandria.", "No moments survive from a start with parallel spins.", "The band gap is direct, at Γ."]}, "run_times": {"relaxation_and_ground_state": ["The learned potential PET-MAD, first guess at the structure, which DFT may not use (8 atoms): 9 s on 4 vCPUs (AMD EPYC).", "r²SCAN+rVV10 single point, 3 runs (8 atoms): from 9 s (54 k-points, spin-polarised) to 14 s (54 k-points) on 4 vCPUs, summing to 33 s.", "r²SCAN+rVV10 relaxation (8 atoms, 5×5×5 k-mesh, 5 steps): 24 s on 4 vCPUs (Intel Xeon).", "r²SCAN+rVV10 single point with band energies, 2 runs (8 atoms, 108 k-points): 15 s (bands at 3 k-points) and 33 s (bands at 51 k-points) on 4 vCPUs (Intel Xeon).", "r²SCAN+rVV10+SOC single point with band energies (8 atoms, 54 k-points, bands at 7 k-points): 38 s on 4 vCPUs (Intel Xeon).", "Together these used 10 vCPU-minutes."]}}